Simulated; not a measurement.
{"series": "one dangling bond's passivants (at H110, a dangling bond on Si, backed by three Si) in a stack of SiO₂ on strained Si₀.₇₅Ge₀.₂₅(001), by the passivant", "what_changes": "the passivant", "about": "These values are gathered from the members' own records, and the series may have further members that aren't given here. A pair of members is compared in the methods that have both. The methods disagree on it if two put it in opposite orders, each by more than any stated margin, and it's otherwise too close to tell if one is within that margin. Signs are counted likewise. A percentage is null where the mean size is within the margin. Agreement between methods doesn't show that they're right.", "quantities": [{"quantity": "the energy that passivation takes up, in eV, with atoms exchanged with their elements and the Fermi level at mid-gap in Si₀.₇₅Ge₀.₂₅", "methods_and_checks": ["Plane-wave PAW DFT, with waves that fade out about a cutoff of 510 eV and end at 561, the one k-point (¼, ¼, ¼) and 0.01 eV of Gaussian smearing. The meta-GGA r²SCAN and the screened hybrid HSE06 each relaxed all the atoms, at a fixed lattice. The learned potential PET-MAD proposed the forms. Each defect is in its lowest held charge, and a group such as OH is whole unless a note says otherwise. A layer's band edges are calculated apart, in the same functional on a k-mesh, and lined up by the potential at its inner atoms. They are the bulk material's, and lack a thin layer's confinement, though a monolayer's are those of the lone sheet. A crystal's have r²SCAN's shift from spin–orbit coupling, which nothing else has, and a glass's lie in the tails of its bands. Against 10 measured activation energies of H₂'s reaction with dangling bonds and of the H's loss, with zero-point terms, HSE06 was 0.35 eV off on average (16% of their size). That missed our marks, but beat predicting no change between like cases. The others' mean misses were: HISS 0.36 eV (17%), r²SCAN 0.39 eV (18%). At the Si and Ge of a channel, its barriers counted from H₂ in the gas were on average 0.33 eV too low (21%), and its energies to free an H atom 0.48 eV too high (18%). Some of the measured barriers count from H₂ dissolved in the oxide, which could move that first error by 0.1 eV (6%) either way. Those are all in Si, SiGe, SiC or SiO₂, and no other material's, passivant's or step's energy was checked. r²SCAN's anharmonic X–H stretches were on average 2.6% from 12 measured ones, some of them on free surfaces. That failed our check, as it did no better between like cases than predicting no change. Against 10 measured levels of dangling bonds at Si and SiC under SiO₂, HSE06 was 0.58 eV off on average (28% of the gap). That failed our check, as it did no better between like cases than predicting no change. On Si its +1/0 levels were on average 0.31 eV too low (28%), and its 0/−1 levels 0.13 eV too high (12%). On SiC those of a C adatom over a second-layer C, which may not be the measured centre, were 2.01 eV too high (62%). Against 46 measured levels of main-group defects in bulk crystals, placed in the middle of such stacks' channels, HSE06 gave a value for 43, and was 0.13 eV off on average (7% of the gap). That missed our marks, but beat predicting no change between like cases. Against 24 measured levels of transition metals placed likewise, HSE06 was 0.18 eV off on average (13% of the gap). That passed our check. Against 9 measured levels in insulators, which are less surely assigned, HSE06 gave a value for 7, and was 0.54 eV off on average (8% of the insulator's calculated gap), mostly too low. That missed our marks, but beat predicting no change between like cases. Against 36 measured valence offsets at insulators, HSE06 was 0.73 eV off on average (36% of their size), mostly too low. That missed our marks, but beat predicting no change between like cases. HSE06's isotropic hyperfine couplings were a median of 22% from 9 measured ones. That missed our marks, but beat predicting no change between like cases. On SiO₂ on strained Si₀.₇₅Ge₀.₂₅(001): The disorder of so small a cell leaves a built-in field of about 0.5 V/nm in the film, in HSE06, which shifts its levels with depth. The alloy's order has two planes of pure Si and two of half Ge in turn, which a trend with depth will follow. The three planes beside interface 2 have no Ge."], "members": [{"member": "Al in place of the Si", "HSE06": -0.28, "HISS": -0.36, "r²SCAN": -0.17}, {"member": "As in place of the Si", "HSE06": -1.37, "HISS": -1.43, "r²SCAN": -1.34}, {"member": "B in place of the Si", "HSE06": 0.81, "HISS": 0.92, "r²SCAN": 0.79}, {"member": "Br", "note": "The stack was built round an H atom at this site, so a larger passivant may have less room than one that was there as the insulator grew.", "HSE06": -1.25, "HISS": -1.4, "r²SCAN": -1.42}, {"member": "CH₃", "note": "The stack was built round an H atom at this site, so a larger passivant may have less room than one that was there as the insulator grew.", "HSE06": -1.23, "HISS": -1.41, "r²SCAN": -1.24}, {"member": "Cl", "note": "The stack was built round an H atom at this site, so a larger passivant may have less room than one that was there as the insulator grew.", "HSE06": -1.98, "HISS": -2.14, "r²SCAN": -2.15}, {"member": "F", "note": "The stack was built round an H atom at this site, so a larger passivant may have less room than one that was there as the insulator grew.", "HSE06": -4.72, "HISS": -4.97, "r²SCAN": -4.8}, {"member": "H", "HSE06": -1.09, "HISS": -1.16, "r²SCAN": -1.04}, {"member": "N in place of the Si", "note": "With the passivant: In HSE06's charge −1 the unpaired carrier is diffuse, with 57% of its spin near the defect and at most 15% on any atom, and the level 0/−1 lies near or past a band edge. So that may be a shallow state which this small cell confines, and whose depth it can't give.", "HSE06": -0.25, "HISS": -0.08, "r²SCAN": -0.39}, {"member": "NH₂", "note": "The stack was built round an H atom at this site, so a larger passivant may have less room than one that was there as the insulator grew.", "HSE06": -1.95, "HISS": -2.16, "r²SCAN": -2.0}, {"member": "O", "note": "At mid-gap HSE06 has the charge 0 when bare, and −1 with the passivant. The stack was built round an H atom at this site, so a larger passivant may have less room than one that was there as the insulator grew. In HSE06 the passivant isn't only a cap, as it also bonds to other atoms: in charge −1, Si128. Such a charge's energies aren't those of one bond.", "HSE06": -3.06, "HISS": -3.16, "r²SCAN": -3.29}, {"member": "OH", "note": "The stack was built round an H atom at this site, so a larger passivant may have less room than one that was there as the insulator grew.", "HSE06": -4.04, "HISS": -4.28, "r²SCAN": -4.09}, {"member": "P in place of the Si", "HSE06": -1.3, "HISS": -1.3, "r²SCAN": -1.27}, {"member": "S", "note": "The stack was built round an H atom at this site, so a larger passivant may have less room than one that was there as the insulator grew. In HSE06 the passivant isn't only a cap, as it also bonds to other atoms: in charge +1 and 0, Si8; in charge −1, Si128. Such a charge's energies aren't those of one bond. With the passivant: In HSE06's charge +1 and 0 every held start rebonded, so that the defect left the site at which it was made, or spread into the glass. A level to a charge that stayed includes that rearrangement, which needn't be undone when the carrier returns. With the passivant: In r²SCAN charge 0 lies 1.01 eV lower, by its relaxation alone, once the defect has moved to a site nearby, which r²SCAN's values leave out and the other functionals' include. So its levels and U with that charge don't compare with theirs. With the passivant: In charge 0 the atoms ended in different forms in HSE06 and r²SCAN, so part of their difference is one of structure.", "HSE06": -0.94, "HISS": -1.14, "r²SCAN": -0.66}, {"member": "SH", "note": "The stack was built round an H atom at this site, so a larger passivant may have less room than one that was there as the insulator grew.", "HSE06": -0.99, "HISS": -1.16, "r²SCAN": -1.03}, {"member": "Sb in place of the Si", "HSE06": -1.05, "HISS": -1.14, "r²SCAN": -1.04}], "agreement": {"margin": 0.05, "all methods": {"on_each_member's_sign": {"agree": 16, "disagree": 0}, "on_each_pair's_order": {"agree": 107, "disagree": 3, "too_close_to_tell": 10}}, "HISS against HSE06": {"on_each_member's_sign": {"agree": 16, "disagree": 0}, "on_each_pair's_order": {"agree": 107, "disagree": 1, "too_close_to_tell": 12}, "mean_difference": -0.105, "mean_absolute_difference_as_percent_of_the_mean_size": 8.5, "mean_absolute_difference_in_changes_between_members_as_percent_of_their_mean_size": 8.8}, "r²SCAN against HSE06": {"on_each_member's_sign": {"agree": 16, "disagree": 0}, "on_each_pair's_order": {"agree": 110, "disagree": 1, "too_close_to_tell": 9}, "mean_difference": -0.0281, "mean_absolute_difference_as_percent_of_the_mean_size": 5.6, "mean_absolute_difference_in_changes_between_members_as_percent_of_their_mean_size": 9.1}}}, {"quantity": "the level 0/−1 with the passivant, in eV over the valence edge of Si₀.₇₅Ge₀.₂₅", "methods_and_checks": ["Plane-wave PAW DFT, with waves that fade out about a cutoff of 510 eV and end at 561, the one k-point (¼, ¼, ¼) and 0.01 eV of Gaussian smearing. The meta-GGA r²SCAN and the screened hybrid HSE06 each relaxed all the atoms, at a fixed lattice. The learned potential PET-MAD proposed the forms. Each defect is in its lowest held charge, and a group such as OH is whole unless a note says otherwise. A layer's band edges are calculated apart, in the same functional on a k-mesh, and lined up by the potential at its inner atoms. They are the bulk material's, and lack a thin layer's confinement, though a monolayer's are those of the lone sheet. A crystal's have r²SCAN's shift from spin–orbit coupling, which nothing else has, and a glass's lie in the tails of its bands. Against 10 measured activation energies of H₂'s reaction with dangling bonds and of the H's loss, with zero-point terms, HSE06 was 0.35 eV off on average (16% of their size). That missed our marks, but beat predicting no change between like cases. The others' mean misses were: HISS 0.36 eV (17%), r²SCAN 0.39 eV (18%). At the Si and Ge of a channel, its barriers counted from H₂ in the gas were on average 0.33 eV too low (21%), and its energies to free an H atom 0.48 eV too high (18%). Some of the measured barriers count from H₂ dissolved in the oxide, which could move that first error by 0.1 eV (6%) either way. Those are all in Si, SiGe, SiC or SiO₂, and no other material's, passivant's or step's energy was checked. r²SCAN's anharmonic X–H stretches were on average 2.6% from 12 measured ones, some of them on free surfaces. That failed our check, as it did no better between like cases than predicting no change. Against 10 measured levels of dangling bonds at Si and SiC under SiO₂, HSE06 was 0.58 eV off on average (28% of the gap). That failed our check, as it did no better between like cases than predicting no change. On Si its +1/0 levels were on average 0.31 eV too low (28%), and its 0/−1 levels 0.13 eV too high (12%). On SiC those of a C adatom over a second-layer C, which may not be the measured centre, were 2.01 eV too high (62%). Against 46 measured levels of main-group defects in bulk crystals, placed in the middle of such stacks' channels, HSE06 gave a value for 43, and was 0.13 eV off on average (7% of the gap). That missed our marks, but beat predicting no change between like cases. Against 24 measured levels of transition metals placed likewise, HSE06 was 0.18 eV off on average (13% of the gap). That passed our check. Against 9 measured levels in insulators, which are less surely assigned, HSE06 gave a value for 7, and was 0.54 eV off on average (8% of the insulator's calculated gap), mostly too low. That missed our marks, but beat predicting no change between like cases. Against 36 measured valence offsets at insulators, HSE06 was 0.73 eV off on average (36% of their size), mostly too low. That missed our marks, but beat predicting no change between like cases. HSE06's isotropic hyperfine couplings were a median of 22% from 9 measured ones. That missed our marks, but beat predicting no change between like cases. On SiO₂ on strained Si₀.₇₅Ge₀.₂₅(001): The disorder of so small a cell leaves a built-in field of about 0.5 V/nm in the film, in HSE06, which shifts its levels with depth. The alloy's order has two planes of pure Si and two of half Ge in turn, which a trend with depth will follow. The three planes beside interface 2 have no Ge."], "members": [{"member": "Al in place of the Si", "HSE06": 1.12, "HISS": 1.42, "TASK": 0.99, "r²SCAN": 0.79}, {"member": "B in place of the Si", "HSE06": 0.6, "HISS": 0.85, "TASK": 0.45, "r²SCAN": 0.3}, {"member": "N in place of the Si", "note": "With the passivant: In HSE06's charge −1 the unpaired carrier is diffuse, with 57% of its spin near the defect and at most 15% on any atom, and the level 0/−1 lies near or past a band edge. So that may be a shallow state which this small cell confines, and whose depth it can't give.", "HSE06": 1.09, "HISS": 1.42, "TASK": 0.99}, {"member": "S", "note": "The stack was built round an H atom at this site, so a larger passivant may have less room than one that was there as the insulator grew. In HSE06 the passivant isn't only a cap, as it also bonds to other atoms: in charge +1 and 0, Si8; in charge −1, Si128. Such a charge's energies aren't those of one bond. With the passivant: In HSE06's charge +1 and 0 every held start rebonded, so that the defect left the site at which it was made, or spread into the glass. A level to a charge that stayed includes that rearrangement, which needn't be undone when the carrier returns. With the passivant: In r²SCAN charge 0 lies 1.01 eV lower, by its relaxation alone, once the defect has moved to a site nearby, which r²SCAN's values leave out and the other functionals' include. So its levels and U with that charge don't compare with theirs. With the passivant: In charge 0 the atoms ended in different forms in HSE06 and r²SCAN, so part of their difference is one of structure.", "HSE06": 1.26, "HISS": 1.59, "TASK": 1.1, "r²SCAN": 0.0}], "agreement": {"margin": 0.05, "HISS against HSE06": {"on_each_member's_sign": {"agree": 4, "disagree": 0}, "on_each_pair's_order": {"agree": 5, "disagree": 0, "too_close_to_tell": 1}, "mean_difference": 0.302, "mean_absolute_difference_as_percent_of_the_mean_size": 29.7, "mean_absolute_difference_in_changes_between_members_as_percent_of_their_mean_size": 13.4}, "TASK against HSE06": {"on_each_member's_sign": {"agree": 4, "disagree": 0}, "on_each_pair's_order": {"agree": 5, "disagree": 0, "too_close_to_tell": 1}, "mean_difference": -0.135, "mean_absolute_difference_as_percent_of_the_mean_size": 13.3, "mean_absolute_difference_in_changes_between_members_as_percent_of_their_mean_size": 10.0}, "r²SCAN against HSE06": {"on_each_member's_sign": {"agree": 2, "disagree": 0, "too_close_to_tell": 1}, "on_each_pair's_order": {"agree": 1, "disagree": 2}, "mean_difference": -0.63, "mean_absolute_difference_as_percent_of_the_mean_size": 63.4, "mean_absolute_difference_in_changes_between_members_as_percent_of_their_mean_size": 145.5}}}, {"quantity": "the binding energy against the free atoms or radicals, in eV, with the Fermi level at mid-gap in Si₀.₇₅Ge₀.₂₅", "methods_and_checks": ["Plane-wave PAW DFT, with waves that fade out about a cutoff of 510 eV and end at 561, the one k-point (¼, ¼, ¼) and 0.01 eV of Gaussian smearing. The meta-GGA r²SCAN and the screened hybrid HSE06 each relaxed all the atoms, at a fixed lattice. The learned potential PET-MAD proposed the forms. Each defect is in its lowest held charge, and a group such as OH is whole unless a note says otherwise. A layer's band edges are calculated apart, in the same functional on a k-mesh, and lined up by the potential at its inner atoms. They are the bulk material's, and lack a thin layer's confinement, though a monolayer's are those of the lone sheet. A crystal's have r²SCAN's shift from spin–orbit coupling, which nothing else has, and a glass's lie in the tails of its bands. Against 10 measured activation energies of H₂'s reaction with dangling bonds and of the H's loss, with zero-point terms, HSE06 was 0.35 eV off on average (16% of their size). That missed our marks, but beat predicting no change between like cases. The others' mean misses were: HISS 0.36 eV (17%), r²SCAN 0.39 eV (18%). At the Si and Ge of a channel, its barriers counted from H₂ in the gas were on average 0.33 eV too low (21%), and its energies to free an H atom 0.48 eV too high (18%). Some of the measured barriers count from H₂ dissolved in the oxide, which could move that first error by 0.1 eV (6%) either way. Those are all in Si, SiGe, SiC or SiO₂, and no other material's, passivant's or step's energy was checked. r²SCAN's anharmonic X–H stretches were on average 2.6% from 12 measured ones, some of them on free surfaces. That failed our check, as it did no better between like cases than predicting no change. Against 10 measured levels of dangling bonds at Si and SiC under SiO₂, HSE06 was 0.58 eV off on average (28% of the gap). That failed our check, as it did no better between like cases than predicting no change. On Si its +1/0 levels were on average 0.31 eV too low (28%), and its 0/−1 levels 0.13 eV too high (12%). On SiC those of a C adatom over a second-layer C, which may not be the measured centre, were 2.01 eV too high (62%). Against 46 measured levels of main-group defects in bulk crystals, placed in the middle of such stacks' channels, HSE06 gave a value for 43, and was 0.13 eV off on average (7% of the gap). That missed our marks, but beat predicting no change between like cases. Against 24 measured levels of transition metals placed likewise, HSE06 was 0.18 eV off on average (13% of the gap). That passed our check. Against 9 measured levels in insulators, which are less surely assigned, HSE06 gave a value for 7, and was 0.54 eV off on average (8% of the insulator's calculated gap), mostly too low. That missed our marks, but beat predicting no change between like cases. Against 36 measured valence offsets at insulators, HSE06 was 0.73 eV off on average (36% of their size), mostly too low. That missed our marks, but beat predicting no change between like cases. HSE06's isotropic hyperfine couplings were a median of 22% from 9 measured ones. That missed our marks, but beat predicting no change between like cases. On SiO₂ on strained Si₀.₇₅Ge₀.₂₅(001): The disorder of so small a cell leaves a built-in field of about 0.5 V/nm in the film, in HSE06, which shifts its levels with depth. The alloy's order has two planes of pure Si and two of half Ge in turn, which a trend with depth will follow. The three planes beside interface 2 have no Ge."], "members": [{"member": "Br", "note": "The stack was built round an H atom at this site, so a larger passivant may have less room than one that was there as the insulator grew.", "HSE06": 2.39, "HISS": 2.46, "r²SCAN": 2.57}, {"member": "CH₃", "note": "The stack was built round an H atom at this site, so a larger passivant may have less room than one that was there as the insulator grew.", "HSE06": 2.34, "HISS": 2.41, "r²SCAN": 2.35}, {"member": "Cl", "note": "The stack was built round an H atom at this site, so a larger passivant may have less room than one that was there as the insulator grew.", "HSE06": 3.29, "HISS": 3.35, "r²SCAN": 3.44}, {"member": "F", "note": "The stack was built round an H atom at this site, so a larger passivant may have less room than one that was there as the insulator grew.", "HSE06": 5.49, "HISS": 5.62, "r²SCAN": 5.66}, {"member": "H", "HSE06": 3.36, "HISS": 3.43, "r²SCAN": 3.38}, {"member": "NH₂", "note": "The stack was built round an H atom at this site, so a larger passivant may have less room than one that was there as the insulator grew.", "HSE06": 3.43, "HISS": 3.51, "r²SCAN": 3.48}, {"member": "O", "note": "At mid-gap HSE06 has the charge 0 when bare, and −1 with the passivant. The stack was built round an H atom at this site, so a larger passivant may have less room than one that was there as the insulator grew. In HSE06 the passivant isn't only a cap, as it also bonds to other atoms: in charge −1, Si128. Such a charge's energies aren't those of one bond.", "HSE06": 5.77, "HISS": 5.69, "r²SCAN": 6.12}, {"member": "OH", "note": "The stack was built round an H atom at this site, so a larger passivant may have less room than one that was there as the insulator grew.", "HSE06": 4.43, "HISS": 4.51, "r²SCAN": 4.54}, {"member": "S", "note": "The stack was built round an H atom at this site, so a larger passivant may have less room than one that was there as the insulator grew. In HSE06 the passivant isn't only a cap, as it also bonds to other atoms: in charge +1 and 0, Si8; in charge −1, Si128. Such a charge's energies aren't those of one bond. With the passivant: In HSE06's charge +1 and 0 every held start rebonded, so that the defect left the site at which it was made, or spread into the glass. A level to a charge that stayed includes that rearrangement, which needn't be undone when the carrier returns. With the passivant: In r²SCAN charge 0 lies 1.01 eV lower, by its relaxation alone, once the defect has moved to a site nearby, which r²SCAN's values leave out and the other functionals' include. So its levels and U with that charge don't compare with theirs. With the passivant: In charge 0 the atoms ended in different forms in HSE06 and r²SCAN, so part of their difference is one of structure.", "HSE06": 3.78, "HISS": 3.83, "r²SCAN": 3.61}, {"member": "SH", "note": "The stack was built round an H atom at this site, so a larger passivant may have less room than one that was there as the insulator grew.", "HSE06": 2.34, "HISS": 2.4, "r²SCAN": 2.47}], "agreement": {"margin": 0.05, "all methods": {"on_each_member's_sign": {"agree": 10, "disagree": 0}, "on_each_pair's_order": {"agree": 40, "disagree": 1, "too_close_to_tell": 4}}, "HISS against HSE06": {"on_each_member's_sign": {"agree": 10, "disagree": 0}, "on_each_pair's_order": {"agree": 42, "disagree": 0, "too_close_to_tell": 3}, "mean_difference": 0.059, "mean_absolute_difference_as_percent_of_the_mean_size": 2.0, "mean_absolute_difference_in_changes_between_members_as_percent_of_their_mean_size": 3.4}, "r²SCAN against HSE06": {"on_each_member's_sign": {"agree": 10, "disagree": 0}, "on_each_pair's_order": {"agree": 40, "disagree": 1, "too_close_to_tell": 4}, "mean_difference": 0.1, "mean_absolute_difference_as_percent_of_the_mean_size": 3.7, "mean_absolute_difference_in_changes_between_members_as_percent_of_their_mean_size": 10.7}}}]}